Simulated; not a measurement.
{"material": "CuAl₂ on BAs(001)", "family": "metallic compounds on III–V and II–VI semiconductors", "design": {"semiconductor": "BAs", "face": "(001)", "contact": "CuAl2"}, "name": "CuAl₂ on BAs(001)", "semiconductor": "BAs", "semiconductor_face": "(001)", "contact": "CuAl2", "contact_structure": "relaxed from COD 9012196", "contact_space_group": "I4/mcm", "spin": "none, so any magnetic order is left out", "terminating_element": null, "segregated_element": null, "method": "Periodic cells of alternating semiconductor and contact, each with two interfaces and its own orientation of the contact, which takes the strain. The learned potential PET-MAD chose each cell's endings and arrangement. Our DFT code then relaxed all but the semiconductor's middle in r²SCAN (PAW, 480 eV). A barrier joins r²SCAN's Fermi level to the bulk's HSE06 band edges through the electrostatic potential in that middle, with spin–orbit coupling in the valence edge. It and the interface energy are means of the cell's two interfaces. The interface energy is against the bulk semiconductor and the strained contact, whose strain energy is the learned potential's, at the chemical potentials given, and against the pure element for any added atoms. A relaxation has settled once its forces are under 0.12 eV/Å and the next step promises under 0.03 eV, or once they are under 0.35 eV/Å and two steps have gained under 0.03 eV.", "check_against_measurements": {"summary": "This method failed its comparison with measurements on such contacts. Against 47 published barriers of cleanly laid contacts on III–V crystals, nearly all pure metals and two on an antimony-covered face, it was 0.30 eV off (root mean square), and 0.19 eV too low on average. The difference between two contacts on one crystal was 0.22 eV off, which is worse than the 0.17 eV of predicting none, though the difference between two semiconductors under one metal did beat that. These compounds, the ordered alloys and interface energies are unchecked. So these values are this method's, and aren't known to be a real contact's.", "properties": {}}, "notes": ["with one cell, the barrier is that of the arrangement found, and another search could give a different one", "arsenic's chemical potential is against its layers as r²SCAN relaxed them, which lie much further apart than in grey arsenic", "every interface is clean and at 0 K; the search lets the outer 3 to 4 Å of each crystal mix, which for a reactive metal can take up most or all of the contact, as that may be only 11 Å thick", "the search is short and can miss the lowest arrangement, and the barriers have no image lowering or band bending", "the k-mesh is shifted to leave out the zone's centre, so states at a band's very edge aren't sampled; a negative barrier means that the Fermi level lies in the band, and its size is rough", "VASP supplied the band edges' small steps from the k-mesh to the true extrema, and the spin–orbit shift"], "caution": "Some of these results are doubtful; see the notes after them.", "electron_barrier_eV": 1.33, "hole_barrier_eV": 0.43, "hse06_band_gap_eV": 1.76, "interface_energy_J_per_m2": 0.81, "values_are": "means over the cells", "cells_without_a_result": 0, "barrier_standard_error_eV": 0.14, "barrier_standard_error_is": "from the 0.14 eV by which such a contact's cells usually scatter", "chemical_potentials_against_the_elements_eV": {"B": -0.1, "As": -0.1, "Cu": -0.24, "Al": -0.12}, "cells": [{"contact_face": "(101)", "contact_strains_percent": [4.1, -4.5], "area_angstrom2": 68.7, "formula": "Al41As54B48Cu19", "electron_barrier_eV": 1.33, "hole_barrier_eV": 0.43, "interface_energy_J_per_m2": 0.81, "k_mesh": [4, 4, 1], "largest_force_eV_per_angstrom": 0.071, "relaxation_settled": true, "thickest_mixed_layer_angstrom": 0.0, "contact_atoms": 60, "contact_atoms_over_3.6_angstrom_from_the_semiconductors": 45, "structure_from_the_learned_potential": {"lattice_angstrom": [[-3.384, 6.769, 0.0], [-6.769, -6.769, 0.0], [-2.453, -1.015, 34.734]], "species": ["Al", "Al", "Al", "Cu", "Cu", "Cu", "Al", "Al", "Al", "Al", "Al", "Al", "Cu", "Cu", "Cu", "Al", "Al", "As", "As", "As", "As", "As", "As", "B", "B", "B", "B", "B", "B", "As", "As", "As", "As", "As", "As", "B", "B", "B", "B", "B", "B", "As", "As", "As", "As", "As", "As", "B", "B", "B", "B", "B", "B", "As", "As", "As", "As", "As", "As", "B", "B", "B", "B", "B", "B", "As", "As", "As", "As", "As", "As", "B", "B", "B", "B", "B", "B", "As", "As", "As", "As", "As", "As", "B", "B", "B", "B", "B", "B", "As", "As", "As", "As", "As", "As", "B", "B", "B", "B", "B", "B", "As", "As", "As", "As", "As", "As", "B", "B", "B", "B", "B", "B", "As", "As", "As", "As", "As", "As", "Al", "Al", "Al", "Cu", "Al", "Al", "Al", "Al", "Al", "Al", "Cu", "Cu", "Cu", "Al", "Al", "Al", "Al", "Al", "Al", "Cu", "Cu", "Cu", "Al", "Al", "Al", "Al", "Al", "Al", "Cu", "Cu", "Cu", "Al", "Al", "Al", "Al", "Al", "Al", "Cu", "Cu", "Cu", "Al", "Al", "Al"], "cartesian_positions_angstrom": [[-6.516, -5.532, -13.341], [-5.475, -0.984, -13.271], [-4.324, 3.588, -13.081], [-3.447, -2.67, -13.045], [-2.429, 1.882, -12.938], [-8.02, -0.384, -12.798], [-6.692, 1.628, -12.791], [-2.163, -0.566, -12.575], [-8.142, -2.763, -12.51], [-5.49, -3.483, -11.864], [-4.277, 1.028, -11.574], [-3.194, 5.889, -11.36], [-7.46, -4.852, -11.206], [-4.215, -1.4, -11.162], [-3.345, 3.187, -10.746], [-6.61, -0.414, -10.749], [-6.029, 3.378, -10.757], [-6.734, 1.613, -9.092], [-3.331, 4.968, -9.053], [-6.802, -4.625, -8.967], [-3.384, 1.391, -8.937], [-3.405, -1.274, -8.938], [-6.769, -2.06, -8.86], [-5.052, -5.022, -7.866], [-1.655, -1.652, -7.852], [-5.101, 1.634, -7.786], [-8.48, -1.746, -7.763], [-1.69, 1.722, -7.748], [-5.07, -1.688, -7.718], [-8.471, 0.015, -6.649], [-5.086, 3.385, -6.64], [-1.637, 0.009, -6.584], [-5.016, -3.391, -6.565], [-5.115, -0.0, -6.535], [-1.742, 3.382, -6.526], [-3.375, -0.001, -5.394], [-3.422, 3.388, -5.373], [-6.744, -6.764, -5.386], [-6.762, -3.39, -5.39], [-6.802, 0.01, -5.38], [-3.356, -3.389, -5.377], [-3.39, 1.692, -4.189], [-3.386, 5.082, -4.188], [-6.762, -5.077, -4.188], [-6.775, -1.69, -4.194], [-6.768, 1.694, -4.183], [-3.375, -1.692, -4.191], [-1.692, -1.692, -2.992], [-1.692, 1.692, -2.992], [-8.461, -1.692, -2.992], [-5.077, -5.077, -2.992], [-5.077, -1.692, -2.992], [-5.077, 1.692, -2.992], [-1.692, 0.0, -1.795], [-8.461, -3.384, -1.795], [-8.461, 0.0, -1.795], [-5.077, -3.384, -1.795], [-5.077, 0.0, -1.795], [-5.077, 3.384, -1.795], [-3.384, 3.384, -0.598], [-6.769, -6.769, -0.598], [-6.769, -3.384, -0.598], [-6.769, 0.0, -0.598], [-3.384, -3.384, -0.598], [-3.384, 0.0, -0.598], [-3.384, 5.077, 0.598], [-6.769, -5.077, 0.598], [-6.769, -1.692, 0.598], [-6.769, 1.692, 0.598], [-3.384, -1.692, 0.598], [-3.384, 1.692, 0.598], [-1.692, 1.692, 1.795], [-8.461, -1.692, 1.795], [-8.461, 1.692, 1.795], [-5.077, -1.692, 1.795], [-5.077, 1.692, 1.795], [-1.692, -1.692, 1.795], [-8.461, -3.384, 2.992], [-8.461, 0.0, 2.992], [-5.077, -3.384, 2.992], [-5.077, 0.0, 2.992], [-5.077, 3.384, 2.992], [-1.692, 0.0, 2.992], [-10.157, -0.012, 4.186], [-6.769, -3.387, 4.175], [-6.766, 0.011, 4.186], [-3.381, -3.373, 4.19], [-3.386, -0.002, 4.195], [-3.39, 3.368, 4.19], [-6.778, -5.08, 5.367], [-6.759, -1.692, 5.361], [-6.753, 1.712, 5.386], [-3.376, -1.684, 5.402], [-3.398, 1.681, 5.403], [-3.401, 5.054, 5.381], [-8.457, -1.727, 6.526], [-5.077, -5.039, 6.538], [-1.696, 1.643, 6.576], [-5.082, -1.647, 6.578], [-5.074, 5.05, 6.628], [-5.084, 1.708, 6.637], [-8.462, -0.002, 7.639], [-1.687, 3.334, 7.729], [-5.076, -3.324, 7.749], [-1.69, -0.042, 7.822], [-5.097, 0.024, 7.834], [-5.081, 3.382, 7.896], [-10.062, -0.007, 8.908], [-6.774, -3.378, 8.917], [-6.877, 0.004, 8.939], [-3.307, 3.373, 9.027], [-3.396, -0.024, 9.043], [-3.455, -3.358, 9.073], [-6.403, -5.076, 10.065], [-7.161, -1.704, 10.094], [-2.942, 5.097, 10.14], [-7.263, 1.679, 10.155], [-3.184, 1.666, 10.206], [-3.548, -1.676, 10.306], [-1.261, 1.404, 11.928], [-5.536, -1.388, 12.005], [-4.438, 1.047, 12.194], [-3.464, 5.45, 12.373], [-2.602, -1.041, 12.604], [-7.031, 1.399, 12.624], [-8.412, -2.93, 12.929], [-8.386, -0.407, 13.888], [-3.958, -2.925, 13.913], [-2.829, 1.708, 14.154], [-0.825, 0.082, 14.114], [-5.295, 2.237, 14.165], [-6.399, -2.264, 14.153], [-4.054, 4.367, 14.561], [-6.308, -4.651, 14.62], [-5.214, -0.173, 14.687], [-2.787, -0.761, 15.722], [-8.395, -3.014, 15.771], [-7.278, 1.506, 15.757], [-7.166, -0.941, 16.112], [-5.99, 3.583, 16.088], [-1.491, 1.282, 16.167], [-5.167, -2.61, 16.364], [-4.147, 1.864, 16.521], [-9.689, -0.39, 16.353], [-5.362, -0.178, 17.729], [-4.2, 4.403, 17.709], [-6.412, -4.632, 17.622], [-7.892, 0.396, 17.991], [-3.37, -1.844, 17.98], [-2.277, 2.682, 17.995], [-7.779, -2.013, 18.418], [-6.604, 2.491, 18.348], [-2.138, 0.245, 18.421], [-4.244, 1.916, 19.532], [-9.872, -0.369, 19.482], [-5.32, -2.591, 19.462], [-5.164, -5.017, 19.831], [-4.075, -0.527, 19.909], [-2.968, 3.974, 19.959], [-6.649, 0.049, 20.221], [-5.495, 4.512, 20.217], [-7.704, -4.494, 20.078]]}, "structure_relaxed_in_r2scan": {"lattice_angstrom": [[-3.384, 6.769, 0.0], [-6.769, -6.769, 0.0], [-2.351, -1.085, 34.628]], "species": ["Al", "Al", "Al", "Cu", "Cu", "Cu", "Al", "Al", "Al", "Al", "Al", "Al", "Cu", "Cu", "Cu", "Al", "Al", "As", "As", "As", "As", "As", "As", "B", "B", "B", "B", "B", "B", "As", "As", "As", "As", "As", "As", "B", "B", "B", "B", "B", "B", "As", "As", "As", "As", "As", "As", "B", "B", "B", "B", "B", "B", "As", "As", "As", "As", "As", "As", "B", "B", "B", "B", "B", "B", "As", "As", "As", "As", "As", "As", "B", "B", "B", "B", "B", "B", "As", "As", "As", "As", "As", "As", "B", "B", "B", "B", "B", "B", "As", "As", "As", "As", "As", "As", "B", "B", "B", "B", "B", "B", "As", "As", "As", "As", "As", "As", "B", "B", "B", "B", "B", "B", "As", "As", "As", "As", "As", "As", "Al", "Al", "Al", "Cu", "Al", "Al", "Al", "Al", "Al", "Al", "Cu", "Cu", "Cu", "Al", "Al", "Al", "Al", "Al", "Al", "Cu", "Cu", "Cu", "Al", "Al", "Al", "Al", "Al", "Al", "Cu", "Cu", "Cu", "Al", "Al", "Al", "Al", "Al", "Al", "Cu", "Cu", "Cu", "Al", "Al", "Al"], "cartesian_positions_angstrom": [[-6.509, -5.514, -13.379], [-5.489, -0.988, -13.259], [-4.369, 3.599, -13.044], [-3.472, -2.656, -13.027], [-2.446, 1.918, -12.907], [-8.03, -0.378, -12.808], [-6.704, 1.619, -12.791], [-2.158, -0.558, -12.559], [-8.099, -2.771, -12.473], [-5.501, -3.442, -11.882], [-4.325, 1.023, -11.627], [-3.169, 5.973, -11.347], [-7.411, -4.908, -11.209], [-4.191, -1.375, -11.158], [-3.321, 3.132, -10.732], [-6.621, -0.426, -10.763], [-6.039, 3.341, -10.766], [-6.736, 1.598, -9.07], [-3.336, 4.98, -9.063], [-6.8, -4.66, -8.956], [-3.373, 1.416, -8.912], [-3.412, -1.299, -8.934], [-6.762, -2.057, -8.86], [-5.06, -5.03, -7.851], [-1.655, -1.659, -7.855], [-5.089, 1.635, -7.781], [-8.48, -1.751, -7.771], [-1.682, 1.722, -7.743], [-5.07, -1.69, -7.723], [-8.47, 0.007, -6.639], [-5.087, 3.383, -6.632], [-1.638, 0.006, -6.583], [-5.018, -3.389, -6.561], [-5.113, -0.006, -6.535], [-1.737, 3.38, -6.524], [-3.373, -0.004, -5.395], [-3.418, 3.387, -5.371], [-6.744, -6.767, -5.384], [-6.761, -3.389, -5.388], [-6.798, 0.004, -5.378], [-3.356, -3.388, -5.374], [-3.392, 1.688, -4.188], [-3.387, 5.08, -4.184], [-6.76, -5.076, -4.188], [-6.776, -1.694, -4.189], [-6.769, 1.691, -4.182], [-3.375, -1.691, -4.189], [-1.692, -1.692, -2.992], [-1.692, 1.692, -2.992], [-8.461, -1.692, -2.992], [-5.077, -5.077, -2.992], [-5.077, -1.692, -2.992], [-5.077, 1.692, -2.992], [-1.692, 0.0, -1.795], [-8.461, -3.384, -1.795], [-8.461, 0.0, -1.795], [-5.077, -3.384, -1.795], [-5.077, 0.0, -1.795], [-5.077, 3.384, -1.795], [-3.384, 3.384, -0.598], [-6.769, -6.769, -0.598], [-6.769, -3.384, -0.598], [-6.769, 0.0, -0.598], [-3.384, -3.384, -0.598], [-3.384, 0.0, -0.598], [-3.384, 5.077, 0.598], [-6.769, -5.077, 0.598], [-6.769, -1.692, 0.598], [-6.769, 1.692, 0.598], [-3.384, -1.692, 0.598], [-3.384, 1.692, 0.598], [-1.692, 1.692, 1.795], [-8.461, -1.692, 1.795], [-8.461, 1.692, 1.795], [-5.077, -1.692, 1.795], [-5.077, 1.692, 1.795], [-1.692, -1.692, 1.795], [-8.461, -3.384, 2.992], [-8.461, 0.0, 2.992], [-5.077, -3.384, 2.992], [-5.077, 0.0, 2.992], [-5.077, 3.384, 2.992], [-1.692, 0.0, 2.992], [-10.156, -0.008, 4.188], [-6.77, -3.382, 4.178], [-6.767, 0.015, 4.188], [-3.382, -3.367, 4.191], [-3.386, 0.002, 4.195], [-3.389, 3.373, 4.191], [-6.777, -5.076, 5.369], [-6.762, -1.686, 5.365], [-6.758, 1.72, 5.387], [-3.379, -1.678, 5.405], [-3.398, 1.685, 5.405], [-3.398, 5.058, 5.386], [-8.456, -1.716, 6.535], [-5.08, -5.03, 6.542], [-1.695, 1.65, 6.578], [-5.084, -1.64, 6.583], [-5.075, 5.058, 6.626], [-5.088, 1.716, 6.634], [-8.464, 0.013, 7.653], [-1.688, 3.34, 7.733], [-5.08, -3.316, 7.757], [-1.688, -0.033, 7.824], [-5.1, 0.034, 7.836], [-5.082, 3.392, 7.893], [-10.068, 0.003, 8.916], [-6.778, -3.369, 8.923], [-6.874, 0.025, 8.946], [-3.312, 3.388, 9.026], [-3.397, -0.011, 9.039], [-3.452, -3.345, 9.074], [-6.425, -5.062, 10.07], [-7.159, -1.685, 10.082], [-2.959, 5.11, 10.137], [-7.24, 1.694, 10.163], [-3.199, 1.677, 10.212], [-3.555, -1.65, 10.317], [-1.267, 1.368, 11.956], [-5.574, -1.389, 12.018], [-4.509, 1.115, 12.185], [-3.489, 5.467, 12.369], [-2.664, -0.987, 12.665], [-7.083, 1.414, 12.676], [-8.478, -2.959, 13.014], [-8.415, -0.423, 13.9], [-3.992, -2.9, 13.955], [-2.87, 1.669, 14.159], [-0.847, 0.068, 14.131], [-5.328, 2.259, 14.179], [-6.446, -2.276, 14.155], [-4.035, 4.358, 14.59], [-6.334, -4.658, 14.624], [-5.204, -0.189, 14.641], [-2.785, -0.775, 15.7], [-8.39, -3.018, 15.784], [-7.276, 1.515, 15.749], [-7.153, -0.934, 16.089], [-5.984, 3.579, 16.092], [-1.492, 1.268, 16.152], [-5.196, -2.623, 16.38], [-4.163, 1.864, 16.521], [-9.686, -0.39, 16.366], [-5.346, -0.188, 17.708], [-4.19, 4.355, 17.688], [-6.39, -4.667, 17.598], [-7.862, 0.382, 17.96], [-3.354, -1.855, 17.941], [-2.257, 2.66, 17.951], [-7.742, -2.043, 18.331], [-6.569, 2.476, 18.306], [-2.093, 0.214, 18.361], [-4.194, 1.88, 19.504], [-9.83, -0.414, 19.409], [-5.296, -2.614, 19.401], [-5.089, -5.043, 19.774], [-4.026, -0.562, 19.86], [-2.914, 3.925, 19.895], [-6.602, -0.004, 20.163], [-5.461, 4.468, 20.188], [-7.647, -4.533, 20.003]]}}], "notes_on_the_results": {"notes": ["in cell 1 the two interfaces together are rich in the semiconductor's anions, as the search could choose among a face's endings and add atoms; a real contact with fewer to draw on could have another barrier", "the chemical potentials given are in the middle of the range that the two crystals allow; the search could add or remove atoms at those, as if from a reservoir, and the interface energy includes what that gained; had the two crystals been their only source, with pure elements left over, the same cells would give about 0.9 J/m², or less if those elements reacted in turn"]}, "run_times": ["structure search with the learned potential PET-MAD (162 atoms): 929 s on 16 vCPUs (AMD EPYC).", "r²SCAN relaxation in our DFT code (162 atoms): 96 s on 16 vCPUs (AMD EPYC).", "r²SCAN single point in our DFT code (162 atoms): 632 s on 16 vCPUs (AMD EPYC)."]}